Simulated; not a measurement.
{"formula": "Sc2Mn3Fe", "space_group": "Cmcm", "property": "electric field gradients and quadrupole couplings", "method": {"name": "r²SCAN", "program": "dft", "known_error": "In our tests on 74 crystals, none a known magnet or with a U, 83 quadrupole couplings lay typically 10% from the measured ones, but small ones can be far off, and in four salts with nearly degenerate d orbitals Fe's Mössbauer splittings were mostly 1.6 to 3 times too large."}, "notes": ["The gradients are for atoms at rest. Vzz is the tensor's principal value of largest size. A coupling is the size of eQVzz/h, for the isotope's tabulated quadrupole moment Q (Stone, IAEA, INDC(NDS)-0833, 2021). A site's number counts its element's sites in the structure's order.", "The gradients are those of the magnetic state, whose order, uneven filling of the orbitals or slight distortion can give a site a gradient or an asymmetry that the structure's symmetry forbids. Where it makes a site's atoms differ, the largest is given. An NQR line leaves out the hyperfine field of that order, which would split it.", "The remaining notes are on the crystal's structure and ground state.", "r²SCAN puts the magnetic metals Cr, Fe and Co too low in energy beside many of their compounds, so one that has been made can seem unstable, most of all where that element is among its competing phases.", "A non-collinear magnetic order, of which none was calculated, may be lower.", "r²SCAN can give a metal moments that are too large, or that the real one lacks, and can choose the wrong order.", "r²SCAN's large moments on Mn made several metals' volumes over 5% too large in our tests."], "caution": "Some of these results are doubtful; see the notes after them.", "values": {"sites": {"Sc": {"Vzz_1e21_V_per_m2": -1.11, "asymmetry": 0.56, "Vzz_axis": "towards a neighbouring Sc", "isotope": "45Sc", "quadrupole_coupling_size_MHz": 5.93, "highest_NQR_line_MHz": 1.23}, "Mn1": {"Vzz_1e21_V_per_m2": -3.43, "asymmetry": 0.53, "isotope": "55Mn", "quadrupole_coupling_size_MHz": 27.4, "highest_NQR_line_MHz": 7.84}, "Mn2": {"Vzz_1e21_V_per_m2": 4.1, "asymmetry": 0.51, "isotope": "55Mn", "quadrupole_coupling_size_MHz": 32.7, "highest_NQR_line_MHz": 9.37}, "Fe": {"Vzz_1e21_V_per_m2": 8.14, "asymmetry": 0.75}}}, "structure": {"cell": {"a": 5.31, "b": 8.63, "c": 8.369}, "sites": [["Sc", "8f", 0, 0.3383, 0.0615], ["Mn", "4c", 0, 0.8407, 0.25], ["Mn", "8g", 0.2484, 0.0957, 0.25], ["Fe", "4a", 0, 0, 0]], "relaxed_in": "r²SCAN", "starting_structure": "a calculated one from the Alexandria database"}, "ground_state": {"method": "r²SCAN", "program": "dft", "energy_above_hull_meV_per_atom": 70, "magnetic_order": "ferrimagnetic", "kind_of_order_is_decided_in_this_method": false}, "notes_on_the_results": {"notes": ["At Mn1, Mn2 and Fe, a coarser mesh of k-points may change the gradient by up to a quarter, or by 0.04 × 10²¹ V/m² where it is small.", "The remaining notes are on the crystal's structure and ground state.", "The crystal's relaxation began in space group P6_3/mmc with 12 atoms in the primitive cell, and didn't keep that symmetry.", "The magnetic order is undecided, since the lowest states are too close to rank with confidence."]}, "run_times": {"this_property": ["r²SCAN single point with electric field gradients, 2 runs (12 atoms, spin-polarised): 38 s (500 k-points) and 77 s (960 k-points) on 16 vCPUs (AMD EPYC)."]}}